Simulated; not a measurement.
{"title": "Selective deposition: H₂ [hydrogen] on what Ru(dmpd)₂ [bis(2,4-dimethylpentadienyl)ruthenium] leaves on amorphous HfO₂ with 6.7 OH per nm²", "notation": "A star marks what is bound to the surface. dmpd is 2,4-dimethylpentadienyl. Where an atom is called the face's, it may be the fragment's.", "series": [{"series": "Selective deposition: H₂ [hydrogen] on what Ru(dmpd)₂ [bis(2,4-dimethylpentadienyl)ruthenium] leaves on each surface", "what_changes": "the surface"}, {"series": "Selective deposition: H₂ [hydrogen] on what each precursor leaves on amorphous HfO₂ with 6.7 OH per nm²", "what_changes": "the precursor"}, {"series": "Selective deposition: each co-reactant on what Ru(dmpd)₂ [bis(2,4-dimethylpentadienyl)ruthenium] leaves on amorphous HfO₂ with 6.7 OH per nm²", "what_changes": "the co-reactant"}], "method": {"slab": "The slab was cut from a glass that the learned potential PET-MAD-S 1.6 quenched from the melt, and that r²SCAN+rVV10 relaxed to zero stress. Its lower part is held, and carries three split water molecules. That potential placed the water, and annealed the slab, and r²SCAN+rVV10 then chose among several forms. It carries the product of the fastest first reaction that was found, O–H* + Ru(dmpd)₂ → O–Ru(dmpd)* + Hdmpd. For this record DFT relaxed all but the 49 held atoms of the slab's 123 (Hf₂₈RuC₇H₂₄O₆₃), in a periodic cell of 11.05 by 10.82 Å at 92° (1.19 nm²) that is 30 Å high.", "dft": "Plane-wave PAW DFT, with a cutoff of 540 eV (around which the plane waves fade out), the Γ point alone, Gaussian smearing of 0.01 eV and a dipole correction. Each gas is one molecule in a box, at the same cutoff. Structures were converged on r²SCAN+rVV10's own forces, to 0.03 eV/Å unless a doubt says otherwise, by our optimiser, in which a learned potential only chooses the next point. Each energy is then a single point with a search for lower electronic states, magnetic ones included. The values in HSE06-D3(BJ), optB88-vdW, rev-vdW-DF2 and ωB97M-V are such single points on r²SCAN+rVV10's structures, and not those methods' own minima or saddles.", "search_for_poses": "The bound state is the lowest unreacted one that the searches for reactions met, so only places near the reacting sites were tried.", "search_for_reactions": "The sorts of reaction were chosen by rule, from the molecule's groups and the face's sites. Each was searched with the potential PET-MAD (PET-MAD-S 1.6, learned from r²SCAN without spin), with D3(BJ) added, from many docked starts at a few sites of each kind, by climbing from half-made bonds and by driving them. A second search with a learned potential proposed further paths. DFT followed the likeliest paths of the likeliest sorts, going by their tops and by how firmly their products are held. A product is its own path's, and a lower one may lie at another site. A saddle has a negative curvature in DFT, and was followed down on both sides. No barrier was searched for between the gas, the bound state and a path's own start. A lower path, or another reaction altogether, may exist.", "warnings": "The optimiser's points go through the program's interface for dynamics, which can warn of a trajectory's energy whenever the search jumps to an unrelated structure. A real change of electronic state at a given structure shows against its single point, and is then listed as a doubt.", "states": "All of these are r²SCAN+rVV10's, unless a key names another method. An atom's number is its place in the cell, and a bonded neighbour is any atom within about 1.3 times the sum of the covalent radii, which at a saddle can be a mere contact. Energies count from the surface before the step, with any arriving gas far away. An imaginary wavenumber is from DFT's curvature along a direction that the optimiser's model gave, so its size is a lower limit. Atoms' moments are Hirshfeld's. A slab's gap and edges are those of the whole thin slab at its k-points, surface states and underside included, so they aren't the material's own. Where a molecule has no bound empty level, its LUMO is a state of its box. The dipole is the whole cell's, and is positive where its positive end is on top. Lists of vibrations hold the other atoms still, and so can give a smaller imaginary one. Positions are those of the molecule and the atoms that hold it, with the vacuum along +z."}, "known_errors": ["This method's transition states missed our check against measurements: r²SCAN+rVV10 put 18 of 19, mostly of small molecules on silicon and metals, lower against the gas than experiments do, and was off by 0.38 eV on average (76% of their mean size, or 3.7 decades in a rate at 250 °C), and rev-vdW-DF2 by 0.30 eV (59%). A second check judged r²SCAN+rVV10's mean errors by pass marks that we fixed beforehand. Its measurements are mostly of small molecules, and its desorptions mostly of weakly bound ones, near 200 K. The 55 free-energy barriers to desorption from metals were 22% off, mostly too high, which passes, but is no better than guessing one value for all (rev-vdW-DF2 was 30% off, mostly too low, and misses). Without Au and Ag r²SCAN+rVV10's error is 32%, which would miss. The 31 on bare oxides and graphite were 18% off, which passes (rev-vdW-DF2 was 29% off, and misses). The 20 prefactors of desorption were 1.5 decades off, mostly too high, which only just passes, but is no better than guessing one value for all. The 16 free-energy barriers to a first reaction on metals were 26% off, mostly too low, which misses (rev-vdW-DF2 was 26% off, mostly too low, and misses). The 14 free-energy barriers to a layer's decomposition on metals were 51% off, mostly too high, which misses, and is no better than guessing one value for all (rev-vdW-DF2 was 50% off, and misses). The worst was four times too high, in a perfect layer that left its fragments no free site, and 3 more layers gave no value. The 10 chances that a precursor reacts at a collision were 4.2 decades off, too high in 8, which misses, and is no better than guessing one value for all (rev-vdW-DF2 was 4.0 decades off, too high in 8, and misses). About half of those references are our estimates from the dose that saturates a face, whereas the calculation is for its best site. The 12 chances that H₂ or CH₄ reacts at a collision with a metal were 1.6 decades off, too high in 12, which passes (rev-vdW-DF2 was 1.0 decades off, too high in 10, and passes). The 43 full layers' densities were 27% off, which misses. On metals the outcome was right for 42 of 43 molecules that react on heating, and 18 of 27 that leave whole, which misses. Another 5 of its slowest cases hadn't ended. No rate was checked for a precursor of Mo, Ru or Hf, on a native oxide, or for any precursor on a layer.", "In r²SCAN+rVV10, 39 bound states moved by 0.02 eV on average (1% of the binding), and by 0.2 eV at most. The tops of 34 fastest reactions moved by 0.11 eV (11% of the barrier): four were lower by 0.1 to 0.5 eV, and three were higher, the worst by 0.8 and 1.2 eV. Once a slower reaction's top fell by 0.5 eV, which made it the fastest. Both searches share their potentials and their rules for sites, so they can miss the same path.", "Outside the rates, energies are electronic ones, extrapolated to no smearing, with no zero-point, thermal or entropy terms and no spin–orbit coupling. They hold for this slab and coverage, and the slab's size wasn't varied for this case.", "The face is one ideal slab, without steps, defects or impurities other than any that its description names, and it carries one such molecule in each cell.", "These are calculated steps on ideal slabs, and no forecast of whether or where a film grows, even where the methods agree. A rule that we built on such steps called 22 of 50 published cases of selective deposition rightly (44%), where always saying “no selectivity” gets 25."], "doubts": ["This is one patch of 1.2 nm² of one glass, whose sites differ from each other and from other patches'.", "The fragment is taken as given. By r²SCAN+rVV10 at 250 °C and 10 Pa it forms at 10^-2.3 s⁻¹ for each site. That first reaction has doubts of its own."], "binding": {"value": {"quantity": "adsorption energy, which is negative where it binds. With its sign turned it's the barrier to desorption, if none lies in the way of adsorption", "eV": {"r²SCAN+rVV10": -0.4, "HSE06-D3(BJ)": -0.37, "optB88-vdW": -0.29, "rev-vdW-DF2": -0.33, "ωB97M-V": -0.37}, "agreement": "The slab's 5 methods with dispersion agree on the sign, and span 0.11 eV, or 28% of r²SCAN+rVV10's value."}, "held_by": "2 bonds between its H and the face's Ru", "shortest_distances_Å": {"its H to the face's Ru": 1.77}, "its_most_stretched_bond": "H–H, by 14%", "states": {"the surface alone": {"bonded_neighbours_Å": {"Ru105": "O72 2.05, O102 2.18, C112 2.09, C107 2.09, C106 2.12, C109 2.13, C110 2.13"}, "bader_charges_e": {"Ru105": 0.92}, "gap_eV": {"r²SCAN+rVV10": 2.39, "HSE06-D3(BJ)": 3.69}, "band_edges_from_the_vacuum_eV": {"r²SCAN+rVV10": {"highest_filled": -4.18, "lowest_empty": -1.78}, "HSE06-D3(BJ)": {"highest_filled": -4.95, "lowest_empty": -1.26}}, "dipole_e_Å": 0.71}, "the free molecule": {"bonded_neighbours_Å": {"H124": "H125 0.74", "H125": "H124 0.74"}, "bader_charges_e": {"H124": 0.0, "H125": 0.0}, "homo_lumo_gap_eV": {"r²SCAN+rVV10": 10.91, "HSE06-D3(BJ)": 11.49}}, "the bound molecule": {"bonded_neighbours_Å": {"Ru105": "H124 1.77, H125 1.81, O72 2.08, O102 2.21, C112 2.12, C107 2.12, C106 2.13, C110 2.16, C109 2.18", "H124": "H125 0.84, Ru105 1.77", "H125": "H124 0.84, Ru105 1.81"}, "bader_charges_e": {"Ru105": 0.96, "H124": -0.02, "H125": -0.04, "sum over the atoms from the gas": -0.05}, "gap_eV": {"r²SCAN+rVV10": 3.12, "HSE06-D3(BJ)": 4.25}, "dipole_e_Å": 0.88}}, "vibrations": {"method": "r²SCAN+rVV10, harmonic, with imaginary wavenumbers written as negative", "moving_atoms": "H2", "zero_point_energy_less_the_reactants_eV": 0.16, "wavenumbers_per_cm": [2981, 1593, 896, 618, 517, 382]}, "positions_Å": "Ru105 6.04 3.36 19.24; H124 4.73 3.44 20.42; H125 4.49 2.77 19.96"}, "reactions": [{"sort": "transfer of its hydrogen to the fragment's dmpd", "equation": "Ru(dmpd)* + H₂ → RuH* + Hdmpd", "reacting_bonds": {"where_the_path's_search_began": "at the grafted Ru, with the molecule's hydrogen going straight to the dmpd", "bonds_to_form": ["H125–C106", "Ru105–H124"], "bonds_to_break": ["H124–H125"], "bonds_free_to_break_or_stay": ["Ru105–C106", "Ru105–C107", "Ru105–C109", "Ru105–C110", "Ru105–C112"]}, "outcome": "Three saddles were found on the path. The product has a lower form, which DFT relaxed from another start, and the way to it wasn't calculated.", "doubts": ["Some of these results are doubtful; see the notes after them."], "reference": "Its energies count from another form of the surface, 0.14 eV below the prepared one in r²SCAN+rVV10, unlike the binding's. A barrier from the bound molecule, and the rates, take each state from its own form of the surface, and the plain difference of the two states' energies is 0.14 eV smaller.", "values": [{"quantity": "barrier, from the bound molecule to the highest saddle", "eV": {"HSE06-D3(BJ)": 0.39, "optB88-vdW": 0.32, "rev-vdW-DF2": 0.33, "ωB97M-V": 0.38}}, {"quantity": "energy of the highest saddle, from the reactants apart", "eV": {"r²SCAN+rVV10": -0.03, "HSE06-D3(BJ)": 0.02, "optB88-vdW": 0.03, "rev-vdW-DF2": 0.0, "ωB97M-V": 0.01}, "agreement": "The slab's 5 methods with dispersion lie on both sides of zero, and span 0.06 eV."}, {"quantity": "reaction energy with all the products on the surface, from the reactants apart", "eV": {"r²SCAN+rVV10": -0.22, "HSE06-D3(BJ)": -0.19, "optB88-vdW": -0.08, "rev-vdW-DF2": -0.15, "ωB97M-V": -0.17}, "agreement": "The slab's 5 methods with dispersion agree on the sign, and span 0.14 eV, or 64% of r²SCAN+rVV10's value."}, {"quantity": "reaction energy with the by-product in the gas, from the reactants apart", "eV": {"r²SCAN+rVV10": 3.37, "HSE06-D3(BJ)": 3.11, "optB88-vdW": 3.25, "rev-vdW-DF2": 3.23, "ωB97M-V": 3.04}, "agreement": "The slab's 5 methods with dispersion agree on the sign, and span 0.33 eV, or 10% of r²SCAN+rVV10's value."}, {"quantity": "the same, with the product in its settled form", "eV": {"r²SCAN+rVV10": 2.08, "HSE06-D3(BJ)": 2.07, "optB88-vdW": 2.33, "rev-vdW-DF2": 2.33, "ωB97M-V": 1.93}, "agreement": "The slab's 5 methods with dispersion agree on the sign, and span 0.40 eV, or 19% of r²SCAN+rVV10's value."}, {"quantity": "desorption energy of the by-product, which includes the surface's relaxation afterwards, with no barrier searched for", "eV": {"r²SCAN+rVV10": 3.59, "HSE06-D3(BJ)": 3.3, "optB88-vdW": 3.33, "rev-vdW-DF2": 3.37, "ωB97M-V": 3.22}, "agreement": "The slab's 5 methods with dispersion agree on the sign, and span 0.37 eV, or 10% of r²SCAN+rVV10's value."}], "notes": ["The search met a form of the surface 0.14 eV below the one that it began from, and energies count from the lower. A state that doesn't share that form may be too high by about as much."], "states": [{"state": "the path's start", "is": "a minimum", "energy_eV": -0.12, "lengths_Å": {"H125–C106": 2.77, "Ru105–H124": 4.28, "H124–H125": 0.75, "Ru105–C106": 2.13, "Ru105–C107": 2.1, "Ru105–C109": 2.11, "Ru105–C110": 2.12, "Ru105–C112": 2.09}, "bonded_neighbours_Å": {"Ru105": "O72 2.06, O102 2.11, C112 2.09, C107 2.10, C109 2.11, C110 2.12, C106 2.13", "C106": "H114 1.08, H113 1.09, C107 1.42, Ru105 2.13", "C107": "C106 1.42, C109 1.44, C108 1.51, Ru105 2.10", "C109": "H118 1.09, C110 1.43, C107 1.44, Ru105 2.11", "C110": "C109 1.43, C112 1.43, C111 1.50, Ru105 2.12", "C112": "H122 1.08, H123 1.09, C110 1.43, Ru105 2.09", "H124": "H125 0.75", "H125": "H124 0.75"}, "bader_charges_e": {"Ru105": 0.94, "C106": -0.1, "C107": -0.08, "C109": -0.12, "C110": -0.07, "C112": -0.09, "H124": -0.02, "H125": 0.02, "sum over the atoms from the gas": 0.0}, "gap_eV": {"r²SCAN+rVV10": 2.43, "HSE06-D3(BJ)": 3.7}}, {"state": "saddle 1", "is": "a saddle", "energy_eV": -0.03, "lengths_Å": {"H125–C106": 2.82, "Ru105–H124": 2.79, "H124–H125": 0.76, "Ru105–C106": 2.13, "Ru105–C107": 2.1, "Ru105–C109": 2.09, "Ru105–C110": 2.1, "Ru105–C112": 2.13}, "angles_deg": {"H124–H125–C106": 138, "Ru105–C106–H125": 53, "H125–H124–Ru105": 42, "C106–Ru105–H124": 87, "C107–Ru105–H124": 125, "C109–Ru105–H124": 153, "C110–Ru105–H124": 128, "C112–Ru105–H124": 89}, "imaginary_wavenumber_per_cm": 87, "bonded_neighbours_Å": {"Ru105": "O72 2.09, O102 2.13, C109 2.09, C107 2.10, C110 2.10, C112 2.13, C106 2.13", "C106": "H114 1.08, H113 1.09, C107 1.42, Ru105 2.13", "C107": "C106 1.42, C109 1.44, C108 1.51, Ru105 2.10", "C109": "H118 1.09, C110 1.44, C107 1.44, Ru105 2.09", "C110": "C112 1.42, C109 1.44, C111 1.50, Ru105 2.10", "C112": "H122 1.08, H123 1.09, C110 1.42, Ru105 2.13", "H124": "H125 0.76", "H125": "H124 0.76"}, "bader_charges_e": {"Ru105": 0.95, "C106": -0.1, "C107": -0.07, "C109": -0.11, "C110": -0.07, "C112": -0.1, "H124": 0.01, "H125": -0.02}, "gap_eV": {"r²SCAN+rVV10": 2.43, "HSE06-D3(BJ)": 3.7}, "dipole_e_Å": 0.54}, {"state": "intermediate 1", "is": "a minimum", "lengths_Å": {"H125–C106": 2.6, "Ru105–H124": 1.78, "H124–H125": 0.86, "Ru105–C106": 2.15, "Ru105–C107": 2.13, "Ru105–C109": 2.16, "Ru105–C110": 2.12, "Ru105–C112": 2.14}, "bonded_neighbours_Å": {"Ru105": "H125 1.72, H124 1.78, C110 2.12, C107 2.13, C112 2.14, C106 2.15, C109 2.16, O72 2.16, O102 2.19", "C106": "H114 1.08, H113 1.09, C107 1.42, Ru105 2.15", "C107": "C106 1.42, C109 1.43, C108 1.50, Ru105 2.13", "C109": "H118 1.09, C107 1.43, C110 1.43, Ru105 2.16", "C110": "C112 1.42, C109 1.43, C111 1.50, Ru105 2.12", "C112": "H122 1.08, H123 1.09, C110 1.42, Ru105 2.14", "H124": "H125 0.86, Ru105 1.78", "H125": "H124 0.86, Ru105 1.72"}, "bader_charges_e": {"Ru105": 0.94, "C106": -0.12, "C107": -0.06, "C109": -0.13, "C110": -0.06, "C112": -0.11, "H124": -0.02, "H125": 0.02}, "gap_eV": {"r²SCAN+rVV10": 3.35, "HSE06-D3(BJ)": 4.45}, "dipole_e_Å": 0.65, "other_bonds_since_the_reactants": "Ru105–H125 formed"}, {"state": "saddle 2", "is": "a saddle", "energy_eV": -0.26, "lengths_Å": {"H125–C106": 2.38, "Ru105–H124": 1.63, "H124–H125": 1.22, "Ru105–C106": 2.11, "Ru105–C107": 2.24, "Ru105–C109": 2.25, "Ru105–C110": 2.13, "Ru105–C112": 2.15}, "angles_deg": {"H124–H125–C106": 129, "Ru105–C106–H125": 41, "H125–H124–Ru105": 66, "C106–Ru105–H124": 123, "C107–Ru105–H124": 161, "C109–Ru105–H124": 158, "C110–Ru105–H124": 120, "C112–Ru105–H124": 92}, "imaginary_wavenumber_per_cm": 306, "bonded_neighbours_Å": {"Ru105": "H125 1.58, H124 1.63, O72 2.11, O102 2.20, C106 2.11, C110 2.13, C112 2.15, C107 2.24, C109 2.25", "C106": "H114 1.08, H113 1.09, C107 1.44, Ru105 2.11", "C107": "C109 1.40, C106 1.44, C108 1.50, Ru105 2.24", "C109": "H118 1.09, C107 1.40, C110 1.45, Ru105 2.25", "C110": "C112 1.42, C109 1.45, C111 1.50, Ru105 2.13", "C112": "H122 1.08, H123 1.09, C110 1.42, Ru105 2.15", "H124": "Ru105 1.63", "H125": "Ru105 1.58"}, "bader_charges_e": {"Ru105": 0.95, "C106": -0.11, "C107": -0.06, "C109": -0.11, "C110": -0.08, "C112": -0.08, "H124": -0.1, "H125": -0.02}, "gap_eV": {"r²SCAN+rVV10": 3.03, "HSE06-D3(BJ)": 4.34}, "dipole_e_Å": 0.69}, {"state": "intermediate 2", "is": "a minimum", "energy_eV": -0.27, "lengths_Å": {"H125–C106": 2.23, "Ru105–H124": 1.6, "H124–H125": 1.51, "Ru105–C106": 2.11, "Ru105–C107": 2.27, "Ru105–C109": 2.28, "Ru105–C110": 2.13, "Ru105–C112": 2.15}, "other_bonds_since_the_reactants": "Ru105–H125 formed"}, {"state": "saddle 3", "is": "a saddle", "energy_eV": -0.11, "lengths_Å": {"H125–C106": 1.56, "Ru105–H124": 1.61, "H124–H125": 1.84, "Ru105–C106": 2.16, "Ru105–C107": 2.23, "Ru105–C109": 2.27, "Ru105–C110": 2.14, "Ru105–C112": 2.15}, "angles_deg": {"H124–H125–C106": 142, "Ru105–C106–H125": 47, "H125–H124–Ru105": 55, "C106–Ru105–H124": 116, "C107–Ru105–H124": 154, "C109–Ru105–H124": 161, "C110–Ru105–H124": 123, "C112–Ru105–H124": 91}, "imaginary_wavenumber_per_cm": 590, "bonded_neighbours_Å": {"Ru105": "H125 1.59, H124 1.61, O72 2.12, O102 2.13, C110 2.14, C112 2.15, C106 2.16, C107 2.23, C109 2.27", "C106": "H114 1.09, H113 1.09, C107 1.46, Ru105 2.16", "C107": "C109 1.40, C106 1.46, C108 1.50, Ru105 2.23", "C109": "H118 1.09, C107 1.40, C110 1.45, Ru105 2.27", "C110": "C112 1.42, C109 1.45, C111 1.51, Ru105 2.14", "C112": "H122 1.08, H123 1.09, C110 1.42, Ru105 2.15", "H124": "Ru105 1.61", "H125": "Ru105 1.59"}, "bader_charges_e": {"Ru105": 0.95, "C106": -0.09, "C107": -0.05, "C109": -0.09, "C110": -0.08, "C112": -0.09, "H124": -0.19, "H125": 0.01}, "gap_eV": {"r²SCAN+rVV10": 3.22, "HSE06-D3(BJ)": 4.41}, "dipole_e_Å": 0.74}, {"state": "the path's end", "is": "a minimum", "energy_eV": -0.22, "lengths_Å": {"H125–C106": 1.21, "Ru105–H124": 1.61, "H124–H125": 2.09, "Ru105–C106": 2.27, "Ru105–C107": 2.17, "Ru105–C109": 2.26, "Ru105–C110": 2.13, "Ru105–C112": 2.13}, "bonded_neighbours_Å": {"Ru105": "H124 1.61, H125 1.75, O102 2.09, O72 2.13, C112 2.13, C110 2.13, C107 2.17, C109 2.26, C106 2.27", "C106": "H113 1.09, H114 1.09, H125 1.21, C107 1.48, Ru105 2.27", "C107": "C109 1.40, C106 1.48, C108 1.50, Ru105 2.17", "C109": "H118 1.09, C107 1.40, C110 1.44, Ru105 2.26", "C110": "C112 1.42, C109 1.44, C111 1.51, Ru105 2.13", "C112": "H122 1.08, H123 1.09, C110 1.42, Ru105 2.13", "H124": "Ru105 1.61", "H125": "C106 1.21, Ru105 1.75"}, "bader_charges_e": {"Ru105": 0.96, "C106": -0.06, "C107": -0.07, "C109": -0.09, "C110": -0.08, "C112": -0.11, "H124": -0.22, "H125": 0.01}, "gap_eV": {"r²SCAN+rVV10": 3.08, "HSE06-D3(BJ)": 4.09}, "dipole_e_Å": 0.75, "other_bonds_since_the_reactants": "Ru105–H125 formed"}, {"state": "the surface after the step", "is": "a minimum", "lengths_Å": {"Ru105–H124": 1.55}, "bonded_neighbours_Å": {"Ru105": "H124 1.55, O72 1.95, O102 2.00", "H124": "Ru105 1.55"}, "bader_charges_e": {"Ru105": 0.66, "H124": -0.15}, "gap_eV": {"r²SCAN+rVV10": 1.81, "HSE06-D3(BJ)": 3.18}, "band_edges_from_the_vacuum_eV": {"r²SCAN+rVV10": {"highest_filled": -4.32, "lowest_empty": -2.51}, "HSE06-D3(BJ)": {"highest_filled": -5.0, "lowest_empty": -1.82}}, "dipole_e_Å": 0.56}, {"state": "the leaving gas", "is": "a molecule of C₇H₁₂", "lengths_Å": {"H125–C106": 1.09}, "bonded_neighbours_Å": {"C106": "H125 1.09, H113 1.09, H114 1.10, C107 1.50", "C107": "C109 1.34, C106 1.50, C108 1.50", "C109": "H118 1.09, C107 1.34, C110 1.46", "C110": "C112 1.34, C109 1.46, C111 1.50", "C112": "H122 1.08, H123 1.08, C110 1.34", "H125": "C106 1.09"}, "bader_charges_e": {"C106": 0.03, "C107": -0.01, "C109": -0.04, "C110": -0.01, "C112": -0.05, "H125": 0.02}, "homo_lumo_gap_eV": {"r²SCAN+rVV10": 4.32, "HSE06-D3(BJ)": 5.12}}, {"state": "the settled product", "bonded_neighbours_Å": {"Ru105": "H124 1.65, O72 2.08, O61 2.09, O70 2.20", "H124": "Ru105 1.65"}, "bader_charges_e": {"Ru105": 0.86, "H124": -0.34}, "moments_muB": {"cell": 2.0, "Ru105": 1.69}, "gap_eV": {"r²SCAN+rVV10": 1.47, "HSE06-D3(BJ)": 2.99}, "dipole_e_Å": 0.19}], "vibrations_at_its_top": {"method": "r²SCAN+rVV10, harmonic, with imaginary wavenumbers written as negative", "moving_atoms": "C7H13Ru", "zero_point_energy_less_the_reactants_eV": 0.07, "wavenumbers_per_cm": [4093, 3175, 3162, 3111, 3107, 3099, 3088, 3080, 3077, 3071, 3013, 3005, 1526, 1504, 1491, 1483, 1478, 1475, 1458, 1406, 1393, 1389, 1384, 1289, 1208, 1074, 1046, 1044, 1023, 1006, 993, 990, 939, 930, 872, 871, 851, 803, 616, 555, 549, 523, 498, 466, 454, 432, 400, 377, 322, 293, 237, 222, 217, 197, 178, 165, 148, 120, 109, 65, 38, 23, -133]}, "positions_Å": {"saddle 1": "O72 5.04 2.93 17.45; O102 5.22 5.51 18.39; Ru105 5.89 3.67 19.20; C106 6.90 1.87 19.76; C107 5.62 1.94 20.37; C108 4.55 0.94 20.04; C109 5.22 3.11 21.11; C110 5.92 4.36 21.19; C111 5.13 5.56 21.62; C112 7.22 4.50 20.64; H113 7.00 1.10 18.99; H114 7.81 2.08 20.30; H115 4.80 0.38 19.14; H116 4.45 0.22 20.86; H117 3.58 1.42 19.89; H118 4.17 3.14 21.41; H119 5.47 6.45 21.08; H120 5.28 5.74 22.69; H121 4.07 5.44 21.44; H122 8.04 3.83 20.88; H123 7.55 5.53 20.49; H124 7.86 3.99 17.25; H125 7.82 3.87 18.00", "the surface after the step": "O72 5.03 2.92 17.41; O102 5.19 5.78 18.48; Ru105 5.94 3.96 18.79; H124 7.24 4.24 17.99"}, "notes_on_the_results": {"doubts": ["The single point of the surface after the step has a force of 0.18 eV/Å, where the run that made its structure had 0.01."]}}, {"sort": "scission of its H–H bond across the fragment's bond to the face", "equation": "Ru(dmpd)* + H₂ → RuH(dmpd)* + H*, with that H on an atom that held the fragment", "reacting_bonds": {"where_the_path's_search_began": "with its hydrogen going to an O atom bonded to two Hf and one Ru", "bonds_to_form": ["H125–O72", "Ru105–H124"], "bonds_to_break": ["H124–H125"], "bonds_free_to_break_or_stay": ["Ru105–O72"]}, "outcome": "One saddle was found on the path.", "doubts": ["Some of these results are doubtful; see the notes after them."], "values": [{"quantity": "barrier, from the bound molecule to the highest saddle", "eV": {"r²SCAN+rVV10": 0.92, "HSE06-D3(BJ)": 0.85, "optB88-vdW": 0.95, "rev-vdW-DF2": 0.93, "ωB97M-V": 0.92}, "agreement": "The slab's 5 methods with dispersion span 0.10 eV, or 11% of r²SCAN+rVV10's value."}, {"quantity": "energy of the highest saddle, from the reactants apart", "eV": {"HSE06-D3(BJ)": 0.48, "optB88-vdW": 0.66, "rev-vdW-DF2": 0.59, "ωB97M-V": 0.55}}, {"quantity": "reaction energy with all the products on the surface, from the reactants apart", "eV": {"HSE06-D3(BJ)": 0.45, "optB88-vdW": 0.65, "rev-vdW-DF2": 0.6, "ωB97M-V": 0.49}}], "states": [{"state": "the saddle", "is": "a saddle", "lengths_Å": {"H125–O72": 1.14, "Ru105–H124": 1.74, "H124–H125": 1.16, "Ru105–O72": 2.31}, "angles_deg": {"H124–H125–O72": 160, "Ru105–O72–H125": 55, "H125–H124–Ru105": 79, "O72–Ru105–H124": 67}, "imaginary_wavenumber_per_cm": 487, "bonded_neighbours_Å": {"O72": "H125 1.14, Hf74 2.09, Hf55 2.17, Ru105 2.31", "Ru105": "H124 1.74, H125 1.90, C107 2.10, C106 2.12, C109 2.12, C110 2.14, C112 2.21, O102 2.24, O72 2.31", "H124": "Ru105 1.74", "H125": "O72 1.14, Ru105 1.90"}, "bader_charges_e": {"O72": -1.29, "Ru105": 0.83, "H124": -0.36, "H125": 0.47, "sum over the atoms from the gas": 0.11}, "gap_eV": {"r²SCAN+rVV10": 2.85, "HSE06-D3(BJ)": 3.95}, "dipole_e_Å": 0.38}, {"state": "the path's end", "is": "a minimum", "lengths_Å": {"H125–O72": 1.05, "Ru105–H124": 1.7, "H124–H125": 1.35, "Ru105–O72": 2.35}, "bonded_neighbours_Å": {"O72": "H125 1.05, Hf74 2.10, Hf55 2.19, Ru105 2.35", "Ru105": "H124 1.70, H125 1.99, C107 2.10, C106 2.11, C109 2.12, C110 2.15, C112 2.24, O102 2.26, O72 2.35", "H124": "Ru105 1.70", "H125": "O72 1.05, Ru105 1.99"}, "bader_charges_e": {"O72": -1.31, "Ru105": 0.8, "H125": 0.54, "sum over the atoms from the gas": 0.17}, "gap_eV": {"r²SCAN+rVV10": 2.62, "HSE06-D3(BJ)": 3.76}, "dipole_e_Å": 0.26, "other_bonds_since_the_reactants": "Ru105–H125 formed"}], "notes_on_the_results": {"doubts": ["Its product is only a shoulder just past the saddle, and no settled form of it was found."]}}], "rates": {"about": "Rates are by transition-state theory, from each named method's energies on r²SCAN+rVV10's structures, with a value for each temperature. The spread is the range of the methods' logarithms. rev-vdW-DF2 and optB88-vdW are close kin, so their agreement shows little. Gases are ideal, with their translation, rigid rotation, symmetry number and spin. Calculated vibrations are r²SCAN+rVV10's harmonic ones, of the whole molecule and of the surface's light atoms that it engages. A small imaginary one counts as real, and any under 50 cm⁻¹ is raised to that. Every site is taken to cover 0.2 nm², to match the calculated one, to ignore its neighbours and to trap each molecule that strikes it while it's empty. Desorption follows from that by detailed balance. “At once” marks a constant over kT/h, about 10¹³ s⁻¹, where this theory fails and no spread is given. A reaction's rate is how fast an unreacted site is converted for good, if that were its only reaction. A product can fall back until its by-product leaves, or until a further step uses it up, which is assumed to take a second. Only the time that a site spends unreacted is counted, so a rate can exceed that step's. The rate includes the wait for a molecule, so it can't exceed the collisions, and methods that all reach that limit may still differ on the barrier. Tunnelling, other conformers and a weakly bound molecule's free gliding are left out, so the spread isn't the whole error. These are single steps on an ideal face, and not rates of growth.", "celsius": [150, 250, 350, 450], "gas_pressure_Pa": 10, "log10_collisions_with_a_site_per_second": [5.3, 5.2, 5.2, 5.1], "the_whole_molecule": {"vibrations": "calculated", "entropy_of_adsorption_J_per_mol_K_at_250_C_and_1_bar": -124, "desorption": {"log10_prefactor_per_second_at_250_C": 15.5, "log10_rate_constant_per_second": {"r²SCAN+rVV10": ["at once"], "rev-vdW-DF2": [12.7, "at once", "at once", "at once"], "optB88-vdW": ["at once", "at once", "at once", "at once"], "HSE06-D3(BJ)": [12.2, 12.9, "at once", "at once"], "ωB97M-V": [12.3, 12.9, "at once", "at once"]}}, "log10_share_of_sites_taken_if_it_did_not_react": {"r²SCAN+rVV10": [-6.6, -7.4, -7.9, -8.2], "rev-vdW-DF2": [-7.4, -8.0, -8.4, -8.7], "optB88-vdW": [-8.0, -8.4, -8.8, -9.0], "HSE06-D3(BJ)": [-7.0, -7.6, -8.1, -8.4], "ωB97M-V": [-7.0, -7.7, -8.1, -8.4], "spread": [1.4, 1.0, 0.9, 0.8]}}, "reactions": [{"equation": "Ru(dmpd)* + H₂ → RuH* + Hdmpd", "note": "By r²SCAN+rVV10 at 150 °C its product mostly falls back, so its rate rests on the assumed further step, and would be higher if that is quicker.", "vibrations": "calculated", "over_its_transition_state_from_the_bound_molecule": {"log10_prefactor_per_second_at_250_C": 14.1, "log10_rate_constant_per_second": {"rev-vdW-DF2": [10.3, 11.1, 11.5], "optB88-vdW": [10.5, 11.7, 12.0], "HSE06-D3(BJ)": [9.7, 10.5, 11.1, 11.5], "ωB97M-V": [9.7, 10.5, 11.1, 11.5]}}, "log10_reverse_rate_constant_per_second": {"r²SCAN+rVV10": [12.7, "at once", "at once", "at once"], "rev-vdW-DF2": ["at once", "at once", "at once", "at once"], "optB88-vdW": ["at once", "at once", "at once", "at once"], "HSE06-D3(BJ)": ["at once", "at once"], "ωB97M-V": [12.8, "at once", "at once", "at once"]}, "desorption_of_its_by_product": {"log10_prefactor_per_second_at_250_C": 20.0, "log10_rate_constant_per_second": {"r²SCAN+rVV10": [-22.0, -13.9, -8.5, -4.6], "rev-vdW-DF2": [-19.4, -6.8, -3.1], "optB88-vdW": [-18.9, -11.4, -6.4, -2.8], "HSE06-D3(BJ)": [-18.6, -6.2, -2.6], "ωB97M-V": [-17.6, -10.4, -5.5, -2.0]}}, "log10_rate_of_first_reaching_its_product_per_site_per_second": {"r²SCAN+rVV10": [3.2, 3.2, 3.1, 3.0], "rev-vdW-DF2": [2.5, 2.5, 2.5, 2.5], "optB88-vdW": [1.7, 1.8, 2.0, 2.0], "HSE06-D3(BJ)": [2.7, 2.8, 2.9, 2.8], "ωB97M-V": [2.7, 2.8, 2.7, 2.7], "spread": [1.5, 1.4, 1.1, 1.0]}, "log10_rate_per_site_per_second_if_it_were_the_only_reaction": {"r²SCAN+rVV10": [-9.6, -10.0, -10.1], "rev-vdW-DF2": [-10.5, -10.5, -10.7], "optB88-vdW": [-11.3, -11.1], "HSE06-D3(BJ)": [-9.9, -10.1, -10.2, -10.3], "ωB97M-V": [-10.1, -10.3, -10.4, -10.5]}}, {"equation": "Ru(dmpd)* + H₂ → RuH(dmpd)* + H*, with that H on an atom that held the fragment", "note": "By r²SCAN+rVV10 at 150 °C its product mostly falls back, so its rate rests on the assumed further step, and would be higher if that is quicker.", "vibrations": "calculated", "over_its_transition_state_from_the_bound_molecule": {"log10_prefactor_per_second_at_250_C": 12.9, "log10_rate_constant_per_second": {"r²SCAN+rVV10": [2.5, 4.5, 5.8, 6.8], "rev-vdW-DF2": [2.5, 4.4, 5.8, 6.8], "optB88-vdW": [2.2, 4.2, 5.6, 6.6], "HSE06-D3(BJ)": [3.3, 5.2, 6.4, 7.3], "ωB97M-V": [2.5, 4.5, 5.8, 6.8], "spread": [1.1, 1.0, 0.8, 0.7]}}, "log10_rate_per_site_per_second_if_it_were_the_only_reaction": {"rev-vdW-DF2": [-18.8, -17.2, -16.2], "optB88-vdW": [-19.5, -16.7, -15.9], "HSE06-D3(BJ)": [-17.1, -15.9, -15.1, -14.5], "ωB97M-V": [-17.5, -16.3, -15.4, -14.8]}}]}, "run_times": ["r²SCAN+rVV10 relaxation, with the learned potential PET-MAD choosing the steps, 12 runs (106 to 125 atoms): 73 to 3,398 s each on 16 vCPUs (AMD EPYC, Intel Xeon).", "r²SCAN+rVV10 single point, with a search for lower electronic states, 21 runs (106 to 125 atoms): 139 to 1,312 s each on 16 vCPUs (AMD EPYC, Intel Xeon).", "r²SCAN+rVV10 relaxation of a molecule in the DFT code, with the learned potential PET-MAD choosing the steps, 2 runs (2 to 19 atoms): 13 to 38 s each on 8 vCPUs (AMD EPYC).", "r²SCAN+rVV10 single point of a molecule in the DFT code, with a search for lower electronic states, 2 runs (2 to 19 atoms): 18 to 67 s each on 8 vCPUs (AMD EPYC).", "search for the step's paths with the learned potential PET-MAD and D3(BJ), 2 runs (125 atoms): 2,823 to 5,661 s each on 16 vCPUs (AMD EPYC).", "first guesses at the step's saddles with the learned potential PET-MAD and D3(BJ), 2 runs (125 atoms): 542 to 661 s each on 16 vCPUs (AMD EPYC).", "searches for saddles and their ends with a learned potential, and not DFT, 6 runs (125 atoms): 5 to 588 s each on one shared H100.", "turning groups about their bonds, with no energies, 2 runs: 3 s each on 4 vCPUs (AMD EPYC).", "checks of the proposed structures with the learned potential PET-MAD and D3(BJ), 2 runs (125 atoms): 361 to 786 s each on 8 vCPUs (AMD EPYC, Intel Xeon).", "r²SCAN+rVV10 search for saddles and their ends in the DFT code, with the learned potential PET-MAD choosing the steps, 2 runs (125 atoms): 758 to 1,202 s each on 32 vCPUs (AMD EPYC).", "anneals by molecular dynamics, and relaxations with a learned potential, and not DFT, 2 runs (106 to 125 atoms): 50 to 53 s each on one shared H100.", "rev-vdW-DF2 single point of a molecule in the DFT code, with a search for lower electronic states, 2 runs (2 to 19 atoms): 10 to 35 s each on 8 vCPUs (AMD EPYC).", "optB88-vdW single point of a molecule in the DFT code, with a search for lower electronic states, 2 runs (2 to 19 atoms): 10 to 31 s each on 8 vCPUs (AMD EPYC).", "HSE06-D3(BJ) single point of a molecule in the DFT code, with a search for lower electronic states, 2 runs (2 to 19 atoms): 9 to 100 s each on 8 vCPUs (AMD EPYC, Intel Xeon).", "ωB97M-V single point of a molecule in the DFT code, with a search for lower electronic states, 2 runs (2 to 19 atoms): 25 to 107 s each on 8 vCPUs (AMD EPYC).", "rev-vdW-DF2 single point, with a search for lower electronic states, 3 runs (106 to 123 atoms): 112 to 209 s each on 16 vCPUs (AMD EPYC, Intel Xeon).", "optB88-vdW single point, with a search for lower electronic states, 3 runs (106 to 123 atoms): 106 to 177 s each on 16 vCPUs (AMD EPYC, Intel Xeon).", "HSE06-D3(BJ) single point, with a search for lower electronic states, 3 runs (106 to 123 atoms): 534 to 703 s each on 16 vCPUs (AMD EPYC).", "ωB97M-V single point, with a search for lower electronic states, 3 runs (106 to 123 atoms): 2,015 to 6,147 s each on 16 vCPUs (AMD EPYC, Intel Xeon).", "rev-vdW-DF2 single points on 3 structures in the DFT code, with a search for lower electronic states (125 atoms): 183 s on 16 vCPUs (AMD EPYC).", "optB88-vdW single points on 3 structures in the DFT code, with a search for lower electronic states (125 atoms): 281 s on 16 vCPUs (Intel Xeon).", "HSE06-D3(BJ) single points on 3 structures in the DFT code, with a search for lower electronic states (125 atoms): 2,093 s on 16 vCPUs (Intel Xeon).", "ωB97M-V single points on 3 structures in the DFT code, with a search for lower electronic states (125 atoms): 7,213 s on 16 vCPUs (AMD EPYC).", "rev-vdW-DF2 single points on 7 structures in the DFT code, with a search for lower electronic states (125 atoms): 728 s on 16 vCPUs (AMD EPYC).", "optB88-vdW single points on 7 structures in the DFT code, with a search for lower electronic states (125 atoms): 786 s on 16 vCPUs (AMD EPYC).", "HSE06-D3(BJ) single points on 7 structures in the DFT code, with a search for lower electronic states (125 atoms): 11,204 s on 16 vCPUs (Intel Xeon).", "ωB97M-V single points on 7 structures in the DFT code, with a search for lower electronic states (125 atoms): 15,409 s on 16 vCPUs (AMD EPYC).", "r²SCAN+rVV10 force constants by finite differences in the DFT code, 13 runs (106 to 125 atoms): 206 to 3,375 s each on 16 vCPUs (AMD EPYC, Intel Xeon).", "r²SCAN+rVV10 force constants by finite differences in the DFT code, 2 runs (2 to 19 atoms): 25 to 1,327 s each on 8 vCPUs (AMD EPYC, Intel Xeon)."]}